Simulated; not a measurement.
{"film": "amorphous In–Ga–Zn oxide (In:Ga:Zn = 2:3:1)", "defect": "an oxygen vacancy", "method": "Plane-wave PAW DFT in VASP 6.6.1, with the potentials In_d, Ga_d_GW, Zn, O and H, at 450 eV, in a periodic amorphous cell of about 72 metal atoms, made self-consistent at the one k-point (¼, ¼, ¼). Each run begins with a rough one in PBEsol, which in a charged cell gives a BRMIX warning, as it starts from neutral atoms. Every run is a single point at a structure that r²SCAN relaxed in our DFT code, in a cell that a learned potential had quenched. A defect's structure is a minimum from a search about one site. It needn't be the lowest there, nor its charge the stable one. The cell has one defect for about 100 O, and a uniform background cancels any charge. Its O are matched to the perfect film's by the least movement, which also names any vacant site, and a distance from the defect is from the nearest of that site and its H. r²SCAN and LAK are meta-GGAs, and HSE06 is a screened hybrid. A shift is a core electron's binding energy, as XPS sees it, less its element's mean in the perfect cell. An initial-state shift has no hole, and is that of the depth of r²SCAN's 1s level, for the metals too. A shift with the hole comes from the cost in total energy of taking an electron from one atom's O 1s, In 3d, Ga 2p or Zn 2p shell and out of the cell, while the valence electrons relax, without spin, and the atoms and the other core electrons are held. That cost less the 1s level's depth is set against its mean over eight O, or two atoms of that metal, drawn at random from the perfect cell, and the difference is added to the initial-state shift. A defect's cell is aligned with the perfect one on the levels of the half of the atoms that lie furthest from the defect. The atoms described are any hydroxyl's O, the nearest metal to any H on metal and, where electrons are trapped, the nearby metal or pair of metals whose spheres gain most s electrons in r²SCAN. Beside an H, those must also match the metals that hold the electrons in our DFT code. If that leaves no O or no metal, the most changed one is added, which is that within 4 Å whose 1s level the defect moves most, up or down. In, Ga and Zn count as bonded to O within 2.65, 2.35 and 2.5 Å, and to H within 2.45, 2.2 and 2.25, and H to O within 1.3.", "film's_making": "The film is modelled by 8 cubic, periodic and stoichiometric cells of 174 atoms, with no surface and no hydrogen of their own. A learned potential cooled each from a melt, at 10 K/ps from 1,900 to 700 K, at no pressure. r²SCAN relaxed the cells to zero pressure, though a cube keeps a shear stress of about 1 GPa, and aged them: it put a vacancy (neutral, and +2) or a proton at each O, or a hydride beside each metal atom, relaxed, undid that and relaxed again, and kept any form that was over 0.04 eV lower with no O–O or metal–metal bond. A wider search can still find lower ones. A sputtered or ALD film isn't made so, and its structure may differ.", "known_errors": "An initial-state shift can have the wrong sign beside a defect: in our first 450 or so defects, r²SCAN's hole added 0.4 to 1.0 eV at a hydroxyl, and took 0.3 to 1.0 eV from a metal with trapped electrons, 0.2 ± 0.1 from a hydride's metal and 0.1 ± 0.2 from an O beside a vacancy. Beside a charged defect that was alone, with no free carriers, the shifts would be roughly 0.2 eV higher for each positive charge and lower for each negative one, which can be 100% of them, and that isn't added. The few drawn atoms leave the zero of the shifts with a hole unsure by about 0.04 eV, or 8% of a shift of 0.5 eV. In five defects' cells, a cutoff of 600 eV or four k-points moved r²SCAN's shifts by at most 0.01 eV, or 2% of their mean size. Between gases, such shifts were within about 5% of those of PySCF with all electrons, though each metal had only two or three gases. No larger cell was tried, and no second code has repeated a film.", "lab_check": "Against hydroxyls' measured O 1s shifts in eight crystalline hydroxides and oxyhydroxides, r²SCAN's were 14% (0.16 eV) off on average, mostly too small, which passes our bar of 25%. LAK's and HSE06's were 12% off. In amorphous InGaZnO₄, ZnGa₂O₄ and ZnAl₂O₄, seven separations of O 1s from a metal's line, less the same in that metal's own oxide, were 92% (0.23 eV) off in r²SCAN, which misses that bar, though the sources themselves scatter by 0.1 to 0.3 eV. The shifts of metal–metal bonds in GaSe and InSe had the right sign and were 33% too small, but are too few for a test. No shift at a vacancy or a hydride was checked.", "series": "XPS shifts: oxygen vacancies in amorphous In–Ga–Zn oxide (In:Ga:Zn = 2:3:1)", "cell": {"name": "cell 4, site 168", "atoms_with_no_defect": "In24 Ga36 Zn12 O102", "side_Å": 13.04, "film's_density_g/cm³": 5.81}, "charge": "+2", "metals_about_the_vacant_site_in_the_perfect_film": "In2Ga", "atoms_within_4_Å_of_the_defect_or_described_below,_by_their_numbers_in_this_cell,_xyz_in_Å": "the vacant site: 0.00 0.00 0.00; In 21: 1.17 0.79 1.03; O 141: -0.03 -1.09 1.61; Ga 50: -0.41 -2.02 0.09; O 170: -1.23 1.34 1.12; In 7: -2.24 0.91 -0.68; O 114: 1.55 1.81 -0.83; O 126: -1.99 -1.61 -0.62; O 72: -1.02 1.12 -2.27; Ga 30: 0.83 1.15 -2.45; Zn 64: -1.63 -0.02 2.48; O 140: 0.85 -2.86 -0.78; O 82: 1.26 -0.55 -3.01; O 100: 2.98 -0.18 1.45; Zn 61: 2.08 -2.12 -2.13; O 81: 1.82 2.00 2.51; O 104: -0.40 0.26 3.96", "about_this_form": ["The film doesn't go back once this defect is undone, so its changes include a lasting rearrangement."], "atoms": [{"line": "O 1s of atom 170", "is": "the most changed O within 4 Å", "neighbours_(and_how_many_O_each_metal_has)": "Zn at 1.96 Å (4 O), In at 2.11 Å (5 O), In at 2.23 Å (6 O), In at 2.46 Å (5 O)", "from_the_defect_Å": 2.14, "in_the_perfect_film": "Zn at 1.88 Å (4 O), In at 2.07 Å (5 O), In at 2.09 Å (6 O)", "moved_from_there_Å": 0.88, "initial-state_shift_in_r²SCAN_eV": 1.03, "of_which_the_change_from_the_perfect_film_eV": 1.4, "shift_with_the_hole_eV": {"r²SCAN": 0.6, "LAK": 0.61, "HSE06": 0.64}}, {"line": "Ga 2p of atom 50", "is": "the most changed metal within 4 Å", "neighbours": "O at 1.75, 1.78 and 1.83 Å; nearest metal Ga at 3.16 Å", "from_the_defect_Å": 2.06, "in_the_perfect_film": "O at 1.79, 1.82, 1.83 and 1.95 Å; nearest metal Ga at 3.13 Å", "moved_from_there_Å": 0.22, "initial-state_shift_in_r²SCAN_eV": 1.08, "of_which_the_change_from_the_perfect_film_eV": 1.21, "shift_with_the_hole_eV": {"r²SCAN": 1.05, "LAK": 0.99, "HSE06": 1.19}}], "other_atoms_within_4_Å": {"columns": "the atom (and its neighbours), its distance from the defect in Å, its initial-state shift in r²SCAN, and the change in that from the perfect film, in eV", "rows": ["In 21 (5 O, was 4 O) 1.75 0.70 0.73", "O 141 (In2GaZn, was InGa2Zn) 1.94 1.28 0.23", "In 7 (5 O, was 6 O) 2.51 0.52 0.70", "O 114 (InGa2) 2.53 0.84 0.34", "O 126 (InGa2) 2.63 0.70 0.99", "O 72 (InGaZn) 2.73 0.03 0.38", "Ga 30 (4 O) 2.83 0.05 0.11", "Zn 64 (4 O) 2.97 0.85 0.71", "O 140 (GaZn2) 3.08 0.29 0.35", "O 82 (Ga2Zn) 3.31 0.12 0.08", "O 100 (In2Ga) 3.32 -0.39 -0.13", "Zn 61 (4 O) 3.66 -0.40 -0.01", "O 81 (In3) 3.69 -0.47 -0.07", "O 104 (InGaZn) 3.99 -0.20 -0.14"]}, "initial-state_shifts_in_r²SCAN_of_the_cell's_101_O": {"mean_change_from_the_perfect_film_of_the_10_within_4_Å_eV": 0.34, "greatest_eV": {"here": 1.28, "at_the_same_sites_in_the_perfect_film": 1.05}, "number_over_+0.8_eV": {"here": 5, "at_the_same_sites_in_the_perfect_film": 1}}, "rough_addition_to_the_shifts_beside_the_defect_if_it_were_alone,_with_no_background_or_free_carriers,_as_a_point_charge_in_the_film's_calculated_static_permittivity_eV": 0.4, "mean_seconds_for_one_hole_on_16_vCPUs,_with_the_last_two_starting_from_r²SCAN's_orbitals": {"the start in PBEsol": 278, "r²SCAN": 400, "LAK": 490, "HSE06": 2744}, "run_times": ["r²SCAN ground state, with core levels and field gradients, in VASP, 2 runs (173 to 174 atoms): 665 to 674 s each on 16 vCPUs (AMD EPYC, Intel Xeon).", "single points with a core hole in r²SCAN, then LAK, then HSE06, in VASP, 2 runs (173 atoms): 3,740 to 4,087 s each on 16 vCPUs (AMD EPYC).", "LAK ground state, with core levels and field gradients, in VASP (173 atoms): 725 s on 16 vCPUs (AMD EPYC).", "HSE06 ground state, with core levels and field gradients, in VASP (173 atoms): 4,478 s on 16 vCPUs (AMD EPYC)."]}